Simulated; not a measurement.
{"formula": "Y2IrSn6", "space_group": "Cmmm", "property": "Bader charges", "method": {"name": "r²SCAN, with Bader's analysis of the density", "program": "our DFT code", "known_error": "In our tests on over 100 crystals, our DFT code's and VASP's mean charges of an element differed by 0.01 e in the median, and by about 0.3 e at most, in perchlorates, where our DFT code's match a calculation with all the electrons."}, "notes": ["Sites are numbered by element in the order of the structure's list, and are given only where an element's atoms differ by 0.05 e or more.", "A Bader charge is not an oxidation state: in a salt it's usually smaller, and in an alloy it also counts how the atoms share the space.", "Our own script averages the atoms' charges, and gives any maximum of the density on a bond between two like atoms of a non-metal or metalloid to those atoms.", "Electrons between the atoms, as in an electride, count as an atom's unless the density has a maximum there.", "The values leave out spin–orbit coupling.", "The remaining notes are on the crystal's structure and ground state.", "r²SCAN puts grey tin, the reference for Sn, about 0.1 eV per atom too far below white tin, the metal (against the real difference in Mehl et al., arXiv:2010.07168). So a metal's formation energy can be about 0.1 eV too high for each Sn atom, as our fit to measured intermetallics also finds, with a wide scatter. That changes its energy above the hull only where elemental Sn is a competing phase."], "structure": {"cell": {"a": 4.346, "b": 23.226, "c": 4.45}, "sites": [["Y", "4i", 0, 0.1774, 0], ["Ir", "2c", 0.5, 0, 0.5], ["Sn", "4i", 0, 0.4305, 0], ["Sn", "4j", 0, 0.0714, 0.5], ["Sn", "4j", 0, 0.2928, 0.5]], "relaxed_in": "r²SCAN", "starting_structure": "a calculated one, made by putting other elements into a structure from the Materials Project or the Crystallography Open Database and relaxing it with the learned potential PET-OMat"}, "values": {"mean_charges_e": {"Y": 1.56, "Ir": -1.35, "Sn": -0.3}, "charges_of_unlike_sites_e": {"Sn1": 0.04, "Sn2": 0.08, "Sn3": -1.01}, "mean_basin_volumes_Å3": {"Y": 17.4, "Ir": 23.7, "Sn": 27.7}}, "ground_state": {"method": "r²SCAN", "program": "our DFT code", "energy_above_hull_meV_per_atom": 46, "magnetic_order": "none"}, "run_times": {"this_property": ["Our DFT code, r²SCAN single point with Bader charges (9 atoms, 480 k-points): 30 s on 4 vCPUs (AMD EPYC)."]}}